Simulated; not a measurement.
{"formula": "Ag3CrTi3S8", "space_group": "R-3m", "property": "Bader charges", "method": {"name": "r²SCAN, with Bader's analysis of the density", "program": "our DFT code", "known_error": "In our tests on over 100 crystals, our DFT code's and VASP's mean charges of an element differed by 0.01 e in the median, and by about 0.3 e at most, in perchlorates, where our DFT code's match a calculation with all the electrons."}, "notes": ["Sites are numbered by element in the order of the structure's list, and are given only where an element's atoms differ by 0.05 e or more.", "A Bader charge is not an oxidation state: in a salt it's usually smaller, and in an alloy it also counts how the atoms share the space.", "Our own script averages the atoms' charges, and gives any maximum of the density on a bond between two like atoms of a non-metal or metalloid to those atoms.", "Electrons between the atoms, as in an electride, count as an atom's unless the density has a maximum there.", "The remaining notes are on the crystal's structure and ground state.", "Without a U, r²SCAN can turn an insulating sulfide or selenide with moments into a metal, as r²SCAN did GaV₄S₈ in our tests, though most such metals had no gap in HSE06 either.", "r²SCAN can give a metal moments that are too large, or that the real one lacks, and can choose the wrong order."], "values": {"mean_charges_e": {"Ag": 0.54, "Cr": 1.4, "Ti": 1.78, "S": -1.05}, "charges_of_unlike_sites_e": {"S1": -1.1, "S2": -1.03}, "mean_basin_volumes_Å3": {"Ag": 18.7, "Cr": 9.5, "Ti": 9.2, "S": 23.1}}, "structure": {"cell": {"a": 6.944, "c": 20.063}, "sites": [["Ag", "9d", 0.5, 0, 0.5], ["Cr", "3a", 0, 0, 0], ["Ti", "9e", 0.5, 0, 0], ["S", "6c", 0, 0, 0.2627], ["S", "18h", 0.1636, 0.8364, 0.0704]], "relaxed_in": "r²SCAN", "starting_structure": "a calculated one from the Alexandria database"}, "ground_state": {"method": "r²SCAN", "program": "our DFT code", "energy_above_hull_meV_per_atom": 78, "magnetic_order": "ferrimagnetic"}, "run_times": {"this_property": ["Our DFT code, r²SCAN single point with Bader charges (15 atoms, 400 k-points, spin-polarised): 42 s on 16 vCPUs (Intel Xeon)."]}}